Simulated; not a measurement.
{"layers_of": "CH3C", "formula": "C2H3", "series": "Only the coverage changes.", "face": "Cu(111)", "about": "Part of a network of reactions for the thermal atomic layer deposition of Cu on itself. The slab was cut from the crystal at rev-vdW-DF2's lattice (a = 3.608 Å), and is 6.2 Å thick, with its lowest 50% of atoms held. In rev-vdW-DF2's tests of this slab with Cl, CO and an adatom, a finer k-mesh than the energies' moved an energy of adsorption by up to 0.02 eV (1.4%), a wider cell (where the site was the same) by 0.03 eV (2.2%), and more held layers by 0.04 eV (3.0%), where the percentages are of those energies' mean size.", "method": "Plane-wave PAW DFT in our DFT code. rev-vdW-DF2 made the structures and vibrations, from starts that learned potentials proposed, and r²SCAN+rVV10, optB88-vdW and RPBE are single points on those structures. optB88-vdW is close kin to rev-vdW-DF2, so their agreement shows little. RPBE has no dispersion, so it binds large fragments too weakly, to the slab and to each other. A star marks what is adsorbed. Energies are electronic, with no zero-point energy unless they say so. PET-MAD ran with D3 dispersion. The slab is Cu64, with its lowest 32 atoms held, in a cell of 0.90 nm² by 22.5 Å, with a dipole correction. Its k-mesh is 2×2 shifted for structures and 4×4 shifted for energies, which are extrapolated from a Gaussian smearing of 0.2 eV. Each energy had a search for lower electronic states. rev-vdW-DF2's also tested for a magnet, and the other methods have spin only where it found one. Each layer is the lowest that was found with every copy whole and touching the slab, and with no atom of the slab over about 1.8 Å from its site. It has to repeat with the cell, so an order that doesn't fit is missed. Copies may not come within bonding distance, of about 1.25 single bonds, except by metal, Si or B atoms, or as bare P. Nothing here tests a layer against breaking up, or against a compound of the film.", "known_errors": ["Against 9 binding energies of H, O and small molecules on Ru, Rh and Ir, derived from measurements, the mean absolute error was 0.33 eV (29% of the mean size) in rev-vdW-DF2, 0.49 (43%) in r²SCAN+rVV10, 0.33 (29%) in optB88-vdW and 0.29 (25%) in RPBE. In rev-vdW-DF2, all of them were too strong. RPBE's error is mostly that of NH₃ and two alkanes, which it binds too weakly or not at all. In rev-vdW-DF2, 7 differences between them of over 0.2 eV (0.61 on average) were 25% off, and 100% had the right sign. So rev-vdW-DF2 missed our pass mark (0.2 eV and 25%, with differences under 50% off and 85% right in sign). Trends between faces are barely tested. No measured case had a halogen, a precursor or a large ligand, or was on Mo or a compound.", "Against the 7 densest layers seen in vacuum on Ru and Rh, the mean absolute error was 0.10 of a layer (17% of the mean size) in rev-vdW-DF2, 0.14 (23%) in r²SCAN+rVV10, 0.10 (17%) in optB88-vdW and 0.08 (14%) in RPBE. Ours end where one more molecule binds by under 30 kT, partly at assumed temperatures, and Cl's and Br's were 56% and 31% too dense in rev-vdW-DF2, though slow sticking may limit the measured ones. Against 2 measured falls of binding with coverage on Ru, the mean absolute error was 0.18 eV (41% of the mean size) in rev-vdW-DF2, 0.15 (34%) in r²SCAN+rVV10, 0.18 (40%) in optB88-vdW and 0.07 (16%) in RPBE. So rev-vdW-DF2 met our pass mark (20% in the layers, and 0.2 eV and 50% in the falls). No measured case was of a large ligand, or on Mo or a compound.", "For 42 random fragments and faces, a search twice as long from another seed differed by 0.010 eV a copy on average over 216 counts (4% of their mean change with coverage), and 0.24 at worst, where no atom of the slab had moved by over 0.8 Å. Where one had, it was 0.037 eV a copy on average over 69 counts (11% of their mean change with coverage), and 0.23 at worst.", "In 54 random cases with no spin in the narrower cells, VASP's r²SCAN+rVV10 gave the changes in a copy's mean energy with coverage within 0.011 eV of this program's on average (2.4% of their mean size), and 0.05 eV at worst."], "search": "At each count the learned potential PET-MAD began 64 to 96 relaxations, of ordered and random arrangements and of changes to the lowest. Another learned potential also ranked the lowest, with short anneals. DFT relaxed up to 4 of each count, and a lower one may exist.", "reaction": "2 CH4(g) → CH3C* + 2.5 H2(g)", "how_to_read": "A further copy's energy is the mean for those added since the row before. Structures have z from the clean slab's highest atom, and leave out H. Distances between copies leave out H. Only the last listed copy vibrates, with everything else still, and it needn't be a typical one.", "clean_face_in_rev-vdW-DF2": {"sides_Å": [[10.2, 0.0], [-5.1, 8.84]], "repeats_of_its_smallest_cell": 16, "work_function_eV": 5.02, "highest_atoms_Å": "Cu -0.03 1.49 -2.06; Cu -1.30 3.70 -2.06; Cu -2.58 5.91 -2.06; Cu -3.85 8.12 -2.06; Cu 2.52 1.49 -2.06; Cu 1.25 3.70 -2.06; Cu -0.03 5.91 -2.06; Cu -1.30 8.12 -2.06; Cu 5.08 1.49 -2.06; Cu 3.80 3.70 -2.06; Cu 2.52 5.91 -2.06; Cu 1.25 8.12 -2.06; Cu 7.63 1.49 -2.06; Cu 6.35 3.70 -2.06; Cu 5.07 5.91 -2.06; Cu 3.80 8.12 -2.06; Cu 1.24 0.75 0.00; Cu -0.03 2.96 0.00; Cu -1.31 5.17 0.00; Cu -2.58 7.38 0.00; Cu 3.80 0.75 0.00; Cu 2.52 2.96 0.00; Cu 1.24 5.17 0.00; Cu -0.03 7.38 0.00; Cu 6.35 0.75 0.00; Cu 5.07 2.96 0.00; Cu 3.80 5.17 0.00; Cu 2.52 7.38 0.00; Cu 8.90 0.75 0.00; Cu 7.62 2.96 0.00; Cu 6.35 5.17 0.00; Cu 5.07 7.38 0.00"}, "layers": [{"copies": 1, "per_nm²": 1.1, "each_further_copy_eV": {"rev-vdW-DF2": 2.84, "r²SCAN+rVV10": 2.94, "optB88-vdW": 2.85, "RPBE": 3.45, "range": "0.61 eV, 20% of their mean size (0.10 eV without RPBE)", "signs": "agree"}, "in_rev-vdW-DF2": {"copies_by_their_bonds": {"C to 3 Cu": 1}, "bonds_to_the_slab_Å": {"C–Cu": "1.92 to 1.94"}, "mean_bader_charge_e": -0.4, "work_function_eV": 4.63, "largest_move_of_a_slab_atom_Å": 0.1, "the_last_copy's_wavenumbers_cm-1": "64 132 137 350 360 377 917 930 1075 1325 1391 1394 2909 2966 2969", "structure_Å": "C 10.19 0.01 1.28; C 10.18 0.01 2.77"}}, {"copies": 2, "per_nm²": 2.2, "each_further_copy_eV": {"rev-vdW-DF2": 2.78, "r²SCAN+rVV10": 2.87, "optB88-vdW": 2.79, "RPBE": 3.41, "range": "0.63 eV, 21% of their mean size (0.09 eV without RPBE)", "signs": "agree"}, "mean_of_all_copies_eV": {"rev-vdW-DF2": 2.81, "r²SCAN+rVV10": 2.91, "optB88-vdW": 2.82, "RPBE": 3.43}, "in_rev-vdW-DF2": {"copies_by_their_bonds": {"C to 3 Cu": 2}, "bonds_to_the_slab_Å": {"C–Cu": "1.92 to 1.94"}, "to_the_nearest_other_copy_Å": "5.08", "mean_bader_charge_e": -0.42, "work_function_eV": 4.34, "largest_move_of_a_slab_atom_Å": 0.1, "the_last_copy's_wavenumbers_cm-1": "65 124 137 359 363 387 921 936 1076 1322 1393 1395 2900 2958 2963", "structure_Å": "C -2.56 8.83 1.28; C -2.58 8.83 2.77; C -0.01 4.42 1.28; C -0.04 4.44 2.77"}}, {"copies": 3, "per_nm²": 3.3, "each_further_copy_eV": {"rev-vdW-DF2": 2.78, "r²SCAN+rVV10": 2.86, "optB88-vdW": 2.78, "RPBE": 3.43, "range": "0.65 eV, 22% of their mean size (0.08 eV without RPBE)", "signs": "agree"}, "mean_of_all_copies_eV": {"rev-vdW-DF2": 2.8, "r²SCAN+rVV10": 2.89, "optB88-vdW": 2.81, "RPBE": 3.43}, "in_rev-vdW-DF2": {"copies_by_their_bonds": {"C to 3 Cu": 3}, "bonds_to_the_slab_Å": {"C–Cu": "1.92 to 1.93"}, "to_the_nearest_other_copy_Å": "5.06", "mean_bader_charge_e": -0.44, "work_function_eV": 4.11, "largest_move_of_a_slab_atom_Å": 0.09, "the_last_copy's_wavenumbers_cm-1": "37 125 138 362 364 389 933 943 1076 1322 1394 1395 2898 2951 2957", "structure_Å": "C -2.57 8.85 1.27; C -2.54 8.84 2.76; C 5.08 4.43 1.27; C 5.11 4.41 2.76; C -0.01 4.42 1.28; C -0.03 4.44 2.77"}}, {"copies": 4, "per_nm²": 4.4, "each_further_copy_eV": {"rev-vdW-DF2": 2.71, "r²SCAN+rVV10": 2.79, "optB88-vdW": 2.71, "RPBE": 3.38, "range": "0.67 eV, 23% of their mean size (0.08 eV without RPBE)", "signs": "agree"}, "mean_of_all_copies_eV": {"rev-vdW-DF2": 2.78, "r²SCAN+rVV10": 2.87, "optB88-vdW": 2.78, "RPBE": 3.42}, "in_rev-vdW-DF2": {"copies_by_their_bonds": {"C to 3 Cu": 4}, "bonds_to_the_slab_Å": {"C–Cu": "1.92"}, "to_the_nearest_other_copy_Å": "5.10", "mean_bader_charge_e": -0.45, "work_function_eV": 3.92, "largest_move_of_a_slab_atom_Å": 0.08, "the_last_copy's_wavenumbers_cm-1": "58 124 133 366 378 384 934 939 1076 1321 1397 1397 2895 2949 2950", "structure_Å": "C -2.58 8.85 1.27; C -2.57 8.85 2.76; C 5.08 4.44 1.27; C 5.08 4.43 2.76; C 2.52 8.85 1.27; C 2.53 8.85 2.76; C -0.03 4.44 1.27; C -0.02 4.43 2.76"}}, {"copies": 5, "per_nm²": 5.5, "each_further_copy_eV": {"rev-vdW-DF2": 3.1, "r²SCAN+rVV10": 3.22, "optB88-vdW": 3.1, "RPBE": 4.02, "range": "0.92 eV, 27% of their mean size (0.12 eV without RPBE)", "signs": "agree"}, "mean_of_all_copies_eV": {"rev-vdW-DF2": 2.84, "r²SCAN+rVV10": 2.94, "optB88-vdW": 2.85, "RPBE": 3.54}, "in_rev-vdW-DF2": {"copies_by_their_bonds": {"C to 3 Cu": 5}, "bonds_to_the_slab_Å": {"C–Cu": "1.91 to 1.93"}, "to_the_nearest_other_copy_Å": "3.08 to 5.06", "mean_bader_charge_e": -0.44, "work_function_eV": 3.71, "largest_move_of_a_slab_atom_Å": 0.24, "the_last_copy's_wavenumbers_cm-1": "128 152 188 363 393 399 931 939 1086 1319 1395 1396 2887 2937 2952", "structure_Å": "C 2.66 8.78 1.29; C 2.85 8.66 2.76; C 5.06 4.58 1.30; C 5.04 4.78 2.78; C -0.01 4.42 1.27; C 0.00 4.42 2.77; C 5.10 1.48 1.45; C 5.10 1.48 2.93; C 2.39 -0.04 1.30; C 2.21 -0.13 2.78"}}, {"copies": 6, "per_nm²": 6.7, "each_further_copy_eV": {"rev-vdW-DF2": 3.21, "r²SCAN+rVV10": 3.31, "optB88-vdW": 3.22, "RPBE": 4.21, "range": "1.00 eV, 29% of their mean size (0.10 eV without RPBE)", "signs": "agree"}, "mean_of_all_copies_eV": {"rev-vdW-DF2": 2.9, "r²SCAN+rVV10": 3.0, "optB88-vdW": 2.91, "RPBE": 3.65}, "in_rev-vdW-DF2": {"copies_by_their_bonds": {"C to 3 Cu": 6}, "bonds_to_the_slab_Å": {"C–Cu": "1.91 to 1.93"}, "to_the_nearest_other_copy_Å": "3.03 to 3.12", "mean_bader_charge_e": -0.43, "work_function_eV": 3.55, "largest_move_of_a_slab_atom_Å": 0.24, "the_last_copy's_wavenumbers_cm-1": "201 214 290 372 401 416 934 944 1108 1318 1393 1397 2889 2940 2955", "structure_Å": "C 2.67 8.94 1.33; C 2.94 9.09 2.79; C 5.22 4.52 1.33; C 5.49 4.67 2.79; C -0.19 4.34 1.29; C -0.40 4.24 2.76; C 5.07 1.46 1.44; C 5.03 1.44 2.92; C -2.74 8.76 1.29; C -2.95 8.66 2.76; C 2.52 5.88 1.44; C 2.48 5.86 2.92"}}, {"copies": 7, "per_nm²": 7.8, "each_further_copy_eV": {"rev-vdW-DF2": 3.47, "r²SCAN+rVV10": 3.54, "optB88-vdW": 3.5, "RPBE": 4.59, "range": "1.12 eV, 30% of their mean size (0.07 eV without RPBE)", "signs": "agree"}, "mean_of_all_copies_eV": {"rev-vdW-DF2": 2.98, "r²SCAN+rVV10": 3.08, "optB88-vdW": 2.99, "RPBE": 3.78}, "in_rev-vdW-DF2": {"copies_by_their_bonds": {"C to 3 Cu": 7}, "bonds_to_the_slab_Å": {"C–Cu": "1.90 to 1.93"}, "to_the_nearest_other_copy_Å": "2.98 to 3.04", "mean_bader_charge_e": -0.42, "work_function_eV": 3.39, "largest_move_of_a_slab_atom_Å": 0.23, "the_last_copy's_wavenumbers_cm-1": "246 250 369 375 415 424 946 949 1111 1321 1404 1405 2903 2959 2960", "structure_Å": "C 6.34 2.02 1.30; C 6.35 1.67 2.74; C -3.84 8.06 1.42; C -3.85 7.94 2.90; C 3.85 3.72 1.42; C 3.95 3.79 2.90; C 3.61 6.75 1.31; C 3.30 6.93 2.75; C -1.35 3.72 1.40; C -1.45 3.78 2.88; C -1.13 6.75 1.30; C -0.82 6.92 2.74; C 1.24 2.23 1.43; C 1.24 2.23 2.91"}}, {"copies": 8, "per_nm²": 8.9, "each_further_copy_eV": {"rev-vdW-DF2": 3.58, "r²SCAN+rVV10": 3.74, "optB88-vdW": 3.59, "RPBE": 4.84, "range": "1.26 eV, 32% of their mean size (0.16 eV without RPBE)", "signs": "agree"}, "mean_of_all_copies_eV": {"rev-vdW-DF2": 3.06, "r²SCAN+rVV10": 3.16, "optB88-vdW": 3.07, "RPBE": 3.92}, "in_rev-vdW-DF2": {"copies_by_their_bonds": {"C to 3 Cu": 8}, "bonds_to_the_slab_Å": {"C–Cu": "1.92 to 1.93"}, "to_the_nearest_other_copy_Å": "3.01", "mean_bader_charge_e": -0.43, "work_function_eV": 3.35, "largest_move_of_a_slab_atom_Å": 0.14, "the_last_copy's_wavenumbers_cm-1": "216 243 324 365 393 393 913 920 1113 1308 1392 1399 2912 2958 2979", "structure_Å": "C 6.29 6.68 1.33; C 6.23 6.72 2.80; C -0.09 4.47 1.33; C -0.15 4.50 2.80; C 7.57 0.05 1.33; C 7.50 0.09 2.80; C 0.02 1.46 1.33; C 0.08 1.42 2.80; C 2.57 5.88 1.33; C 2.64 5.84 2.80; C 6.39 3.67 1.33; C 6.46 3.63 2.80; C 3.74 2.26 1.33; C 3.68 2.29 2.80; C -1.26 8.09 1.33; C -1.19 8.05 2.80"}}, {"copies": 9, "per_nm²": 10.0, "each_further_copy_eV": {"rev-vdW-DF2": 4.9, "r²SCAN+rVV10": 5.01, "optB88-vdW": 4.93, "RPBE": 6.33, "range": "1.43 eV, 27% of their mean size (0.11 eV without RPBE)", "signs": "agree"}, "mean_of_all_copies_eV": {"rev-vdW-DF2": 3.26, "r²SCAN+rVV10": 3.37, "optB88-vdW": 3.28, "RPBE": 4.18}, "in_rev-vdW-DF2": {"copies_by_their_bonds": {"C to 3 Cu": 9}, "bonds_to_the_slab_Å": {"C–Cu": "1.88 to 1.97"}, "to_the_nearest_other_copy_Å": "2.67 to 2.83", "mean_bader_charge_e": -0.41, "work_function_eV": 3.2, "largest_move_of_a_slab_atom_Å": 0.27, "the_last_copy's_wavenumbers_cm-1": "279 294 301 345 397 420 917 940 1099 1316 1393 1408 2938 2983 3005", "structure_Å": "C -2.60 8.82 1.44; C -2.60 8.72 2.92; C 1.05 3.47 1.31; C 0.71 3.20 2.72; C 1.17 8.17 1.44; C 1.01 8.31 2.90; C 2.54 5.87 1.49; C 2.57 5.75 2.96; C 5.27 5.90 1.35; C 5.54 5.86 2.80; C 9.96 0.04 1.32; C 9.58 0.12 2.74; C -1.25 6.36 1.28; C -1.19 5.91 2.69; C 6.63 2.35 1.27; C 6.98 2.60 2.69; C 3.82 2.32 1.44; C 3.89 2.48 2.91"}}, {"copies": 10, "per_nm²": 11.1, "each_further_copy_eV": {"rev-vdW-DF2": 6.13, "r²SCAN+rVV10": 6.2, "optB88-vdW": 6.22, "RPBE": 7.49, "range": "1.36 eV, 21% of their mean size (0.09 eV without RPBE)", "signs": "agree"}, "mean_of_all_copies_eV": {"rev-vdW-DF2": 3.55, "r²SCAN+rVV10": 3.65, "optB88-vdW": 3.57, "RPBE": 4.52}, "in_rev-vdW-DF2": {"copies_by_their_bonds": {"C to 3 Cu": 10}, "bonds_to_the_slab_Å": {"C–Cu": "1.90 to 1.98"}, "to_the_nearest_other_copy_Å": "2.78 to 2.84", "mean_bader_charge_e": -0.41, "work_function_eV": 2.98, "largest_move_of_a_slab_atom_Å": 0.55, "the_last_copy's_wavenumbers_cm-1": "332 346 401 435 458 570 925 933 1127 1320 1430 1458 2927 3026 3103", "structure_Å": "C 1.49 2.39 1.55; C 1.60 2.49 3.02; C 5.10 8.56 1.55; C 5.12 8.41 3.02; C -2.58 5.86 1.29; C -2.66 5.73 2.74; C 5.04 1.51 1.29; C 4.96 1.65 2.74; C -2.27 8.65 1.41; C -2.05 8.45 2.84; C 8.65 2.34 1.55; C 8.50 2.40 3.02; C 2.59 5.91 1.29; C 2.73 5.92 2.75; C 5.09 4.43 1.27; C 5.08 4.43 2.73; C 0.01 4.78 1.41; C 0.06 5.09 2.85; C 2.21 8.70 1.41; C 1.91 8.60 2.85"}}], "denser_layers": "With 11 copies PET-MAD's relaxations left no such layer: two copies came within bonding distance (64 starts). DFT didn't try that count. So the last row is where the search ended, and a real layer may saturate before or after it.", "lower_structures": ["In rev-vdW-DF2, with 9 in the cell, a start in which two copies came within bonding distance ended 2.86 eV a cell lower, so that layer is at best metastable.", "In rev-vdW-DF2, with 10 in the cell, a start in which two copies came within bonding distance ended 3.24 eV a cell lower, so that layer is at best metastable."], "whether_the_methods_agree_on_further_copies": {"margin_eV": 0.05, "on_each_member's_sign": {"agree": 10, "disagree": 0}, "on_each_pair's_order": {"agree": 41, "disagree": 0, "too_close_to_tell": 4}}, "run_times": ["a search for a fragment's layers with the learned potential PET-MAD (119 atoms): 2,334 s on 16 vCPUs (Intel Xeon).", "anneals by molecular dynamics, and relaxations with a learned potential, and not DFT, 10 runs (69 to 114 atoms): 95 to 140 s each on one shared H100.", "relaxations with a learned potential, and not DFT, 10 runs (69 to 114 atoms): 1 to 4 s each on one shared H100.", "rev-vdW-DF2 relaxation of a slab in our DFT code, 40 runs (64 to 114 atoms): 27 to 573 s each on 16 vCPUs (AMD EPYC, Intel Xeon).", "rev-vdW-DF2 single point on a slab in our DFT code, with a search for lower electronic states, 11 runs (64 to 109 atoms): 61 to 896 s each on 16 vCPUs (AMD EPYC, Intel Xeon).", "r²SCAN+rVV10 single point on a slab in our DFT code, with a search for lower electronic states, 10 runs (64 to 109 atoms): 150 to 300 s each on 16 vCPUs (AMD EPYC).", "optB88-vdW single point on a slab in our DFT code, with a search for lower electronic states, 10 runs (64 to 109 atoms): 51 to 237 s each on 16 vCPUs (AMD EPYC, Intel Xeon).", "RPBE single point on a slab in our DFT code, with a search for lower electronic states, 10 runs (64 to 109 atoms): 42 to 156 s each on 16 vCPUs (AMD EPYC, Intel Xeon).", "rev-vdW-DF2 force constants of an adsorbate by finite differences in our DFT code, 10 runs (69 to 114 atoms): 388 to 1,660 s each on 16 vCPUs (AMD EPYC, Intel Xeon).", "rev-vdW-DF2 single point on a slab in our DFT code, with a search for lower electronic states (114 atoms): 215 s on 32 vCPUs (Intel Xeon).", "r²SCAN+rVV10 single point on a slab in our DFT code, with a search for lower electronic states (114 atoms): 289 s on 32 vCPUs (Intel Xeon).", "optB88-vdW single point on a slab in our DFT code, with a search for lower electronic states (114 atoms): 42 s on 32 vCPUs (Intel Xeon).", "RPBE single point on a slab in our DFT code, with a search for lower electronic states (114 atoms): 35 s on 32 vCPUs (Intel Xeon)."]}